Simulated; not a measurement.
{"formula": "Sr3Co2NbO9", "space_group": "C2", "property": "infrared spectrum", "method": {"name": "r²SCAN+U (U = 2.3 eV on Co), from the harmonic vibrations at Γ and the Born charges, with those charges from Berry phases, and with the electronic permittivity in HSE06", "program": "dft", "known_error": "In our tests of r²SCAN on 200 measured infrared and Raman lines of 41 crystals, half of the frequencies were within 1.6% and nine in ten within 7%, soft ones worst, but no intensity was compared with a measurement; none of those tests was on a magnet."}, "notes": ["In our tests HSE06's electronic permittivity was 5% below the measured one in MnO, and 7 to 25% below PBEsol+U's in four oxides.", "By symmetry, the optical modes are 20A + 22B, seen in both Raman and infrared spectra.", "Only a few kinds of bond are examined in naming a mode's motion, so it may also stretch others.", "The lines are at their harmonic, transverse frequencies. Stability away from Γ wasn't calculated. Intensities are areas, averaged over directions and for a mole of the formula as it's written. A relative one has the largest as 100. Brackets give the direction of the field that is absorbed. Only the main shares of the kinetic energy are given.", "The remaining notes are on the crystal's structure and ground state.", "In our tests on oxides, the gap in r²SCAN with a U missed measured ones by 0.5 eV on average, and was about as often too wide as too narrow.", "r²SCAN+U can choose the wrong magnetic order, or give one to a crystal that really has none.", "With a U, an order of the d orbitals can distort a crystal far more than it really does."], "caution": "Some of these results are doubtful; see the notes after them.", "structure": {"cell": {"a": 9.607, "b": 5.559, "c": 6.803, "beta": 90.53}, "sites": [["Sr", "2a", 0, 0, 0], ["Sr", "4c", 0.1655, 0.5006, 0.3239], ["Co", "4c", 0.1667, 0.5024, 0.8389], ["Nb", "2b", 0, 0.0051, 0.5], ["O", "2a", 0, 0.4845, 0], ["O", "4c", 0.0824, 0.7708, 0.6727], ["O", "4c", 0.0851, 0.273, 0.6656], ["O", "4c", 0.1669, 0.0114, 0.3352], ["O", "4c", 0.25, 0.2051, 0.9941]], "relaxed_in": "r²SCAN+U (U = 2.3 eV on Co)", "starting_structure": "a calculated one from the Alexandria database"}, "values": {"infrared_active_lines": 42, "strongest_line_cm-1": 270, "its_intensity_km_per_mol": 4555, "total_intensity_km_per_mol": 34127, "highest_polar_longitudinal_frequency_cm-1": 831, "lines": [{"frequency_cm-1": 87, "symmetry": "B (⊥ b)", "relative_intensity": 2, "raman_active": true, "kinetic_energy": "O 57%, Sr 35%"}, {"frequency_cm-1": 92, "symmetry": "A (∥ b)", "relative_intensity": 0, "raman_active": true, "kinetic_energy": "Sr 62%, O 31%"}, {"frequency_cm-1": 97, "symmetry": "B (⊥ b)", "relative_intensity": 11, "raman_active": true, "kinetic_energy": "O 89%"}, {"frequency_cm-1": 106, "symmetry": "A (∥ b)", "relative_intensity": 7, "raman_active": true, "kinetic_energy": "O 59%, Sr 37%"}, {"frequency_cm-1": 111, "symmetry": "B (⊥ b)", "relative_intensity": 4, "raman_active": true, "kinetic_energy": "Sr 46%, O 45%"}, {"frequency_cm-1": 114, "symmetry": "A (∥ b)", "relative_intensity": 0, "raman_active": true, "kinetic_energy": "Sr 62%, O 35%"}, {"frequency_cm-1": 120, "symmetry": "B (⊥ b)", "relative_intensity": 0, "raman_active": true, "kinetic_energy": "Sr 63%, O 34%"}, {"frequency_cm-1": 122, "symmetry": "A (∥ b)", "relative_intensity": 2, "raman_active": true, "kinetic_energy": "Sr 57%, O 36%"}, {"frequency_cm-1": 125, "symmetry": "B (⊥ b)", "relative_intensity": 12, "raman_active": true, "kinetic_energy": "Sr 80%"}, {"frequency_cm-1": 129, "symmetry": "B (⊥ b)", "relative_intensity": 15, "raman_active": true, "kinetic_energy": "Sr 62%, O 35%"}, {"frequency_cm-1": 131, "symmetry": "A (∥ b)", "relative_intensity": 6, "raman_active": true, "kinetic_energy": "Sr 49%, O 47%"}, {"frequency_cm-1": 135, "symmetry": "A (∥ b)", "relative_intensity": 1, "raman_active": true, "kinetic_energy": "O 48%, Sr 45%"}, {"frequency_cm-1": 141, "symmetry": "B (⊥ b)", "relative_intensity": 15, "raman_active": true, "kinetic_energy": "Sr 52%, O 32%"}, {"frequency_cm-1": 155, "symmetry": "A (∥ b)", "relative_intensity": 2, "raman_active": true, "kinetic_energy": "O 57%, Sr 30%"}, {"frequency_cm-1": 156, "symmetry": "B (⊥ b)", "relative_intensity": 4, "raman_active": true, "kinetic_energy": "Sr 51%, O 33%"}, {"frequency_cm-1": 199, "symmetry": "B (⊥ b)", "relative_intensity": 46, "raman_active": true, "kinetic_energy": "Co 52%, O 44%"}, {"frequency_cm-1": 208, "symmetry": "A (∥ b)", "relative_intensity": 34, "raman_active": true, "kinetic_energy": "O 64%, Co 33%"}, {"frequency_cm-1": 243, "symmetry": "A (∥ b)", "relative_intensity": 12, "raman_active": true, "kinetic_energy": "O 82%, Co 17%"}, {"frequency_cm-1": 255, "symmetry": "B (⊥ b)", "relative_intensity": 58, "raman_active": true, "kinetic_energy": "O 59%, Co 34%"}, {"frequency_cm-1": 259, "symmetry": "B (⊥ b)", "relative_intensity": 11, "raman_active": true, "kinetic_energy": "O 65%, Co 28%"}, {"frequency_cm-1": 265, "symmetry": "A (∥ b)", "relative_intensity": 1, "raman_active": true, "kinetic_energy": "O 72%, Co 24%"}, {"frequency_cm-1": 270, "symmetry": "B (⊥ b)", "relative_intensity": 100, "raman_active": true, "kinetic_energy": "O 61%, Nb 22%"}, {"frequency_cm-1": 281, "symmetry": "A (∥ b)", "relative_intensity": 3, "raman_active": true, "kinetic_energy": "Co 79%"}, {"frequency_cm-1": 282, "symmetry": "A (∥ b)", "relative_intensity": 24, "raman_active": true, "kinetic_energy": "O 45%, Co 34%, Nb 18%"}, {"frequency_cm-1": 289, "symmetry": "B (⊥ b)", "relative_intensity": 0, "raman_active": true, "kinetic_energy": "Nb 43%, O 37%, Co 15%"}, {"frequency_cm-1": 306, "symmetry": "A (∥ b)", "relative_intensity": 0, "raman_active": true, "kinetic_energy": "Co 34%, Nb 32%, O 31%"}, {"frequency_cm-1": 307, "symmetry": "B (⊥ b)", "relative_intensity": 36, "raman_active": true, "kinetic_energy": "Nb 37%, Co 36%, O 26%"}, {"frequency_cm-1": 343, "symmetry": "B (⊥ b)", "relative_intensity": 86, "raman_active": true, "kinetic_energy": "O 67%, Co 22%", "motion": "stretches Co–O"}, {"frequency_cm-1": 359, "symmetry": "A (∥ b)", "relative_intensity": 1, "raman_active": true, "kinetic_energy": "O 89%"}, {"frequency_cm-1": 367, "symmetry": "B (⊥ b)", "relative_intensity": 10, "raman_active": true, "kinetic_energy": "O 93%"}, {"frequency_cm-1": 396, "symmetry": "A (∥ b)", "relative_intensity": 0, "raman_active": true, "kinetic_energy": "O 99%"}, {"frequency_cm-1": 405, "symmetry": "B (⊥ b)", "relative_intensity": 5, "raman_active": true, "kinetic_energy": "O 96%"}, {"frequency_cm-1": 416, "symmetry": "B (⊥ b)", "relative_intensity": 1, "raman_active": true, "kinetic_energy": "O 93%"}, {"frequency_cm-1": 434, "symmetry": "A (∥ b)", "relative_intensity": 0, "raman_active": true, "kinetic_energy": "O 96%"}, {"frequency_cm-1": 509, "symmetry": "B (⊥ b)", "relative_intensity": 27, "raman_active": true, "kinetic_energy": "O 98%", "motion": "stretches Co–O"}, {"frequency_cm-1": 513, "symmetry": "A (∥ b)", "relative_intensity": 8, "raman_active": true, "kinetic_energy": "O 94%", "motion": "stretches Co–O"}, {"frequency_cm-1": 568, "symmetry": "B (⊥ b)", "relative_intensity": 65, "raman_active": true, "kinetic_energy": "O 97%", "motion": "stretches Co–O"}, {"frequency_cm-1": 602, "symmetry": "A (∥ b)", "relative_intensity": 4, "raman_active": true, "kinetic_energy": "O 92%", "motion": "stretches Co–O"}, {"frequency_cm-1": 610, "symmetry": "A (∥ b)", "relative_intensity": 47, "raman_active": true, "kinetic_energy": "O 90%", "motion": "stretches Co–O"}, {"frequency_cm-1": 614, "symmetry": "B (⊥ b)", "relative_intensity": 56, "raman_active": true, "kinetic_energy": "O 88%", "motion": "stretches Co–O"}, {"frequency_cm-1": 663, "symmetry": "B (⊥ b)", "relative_intensity": 33, "raman_active": true, "kinetic_energy": "O 91%", "motion": "stretches Co–O"}, {"frequency_cm-1": 828, "symmetry": "A (∥ b)", "relative_intensity": 0, "raman_active": true, "kinetic_energy": "O 98%", "motion": "stretches Co–O"}]}, "ground_state": {"method": "r²SCAN+U", "program": "dft", "energy_above_hull_meV_per_atom": 36, "magnetic_order": "antiferromagnetic"}, "notes_on_the_results": {"notes": ["The second strongest line, at 343 cm⁻¹, is 86% as strong as the strongest, so a small error could make them change places.", "The Born charges, as means over directions and each element's atoms, are 2.54 for Sr, 4.14 for Co, 9.34 for Nb and −2.80 for O. A line's dipole needn't follow from the mean Born charges, since their principal values run from 2.45 to 5.08 for Co, from 7.66 to 12.22 for Nb and from −9.49 to 4.88 for O.", "The remaining notes are on the crystal's structure and ground state.", "The crystal's relaxation began in space group P-3m1 with 15 atoms in the primitive cell, and didn't keep that symmetry."]}, "run_times": {"this_property": ["r²SCAN+U finite-difference Γ-point phonons with their ground state (30 atoms, 120 k-points, spin-polarised): 96 min on 16 vCPUs (Intel Xeon).", "r²SCAN+U single point with Berry-phase polarisation, 46 runs (30 atoms, 168 k-points, spin-polarised): 57 s to 4.7 min each on 16 vCPUs, summing to 1.8 h.", "HSE06 single point (30 atoms, 24 k-points, spin-polarised): 16 min on 16 vCPUs (Intel Xeon).", "HSE06 DFPT permittivity and Born charges with their ground state (30 atoms, 24 k-points, further k-points of its own for the field's response, spin-polarised): 85 min on 32 vCPUs (Intel Xeon).", "Together these used 105 vCPU-hours."]}}